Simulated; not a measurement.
{"reaction": "Fe(triaz)3 → Fe(triaz)2 + triaz", "what": "Loss of triaz from tris(1,3-diisopropyltriazenido)iron as a radical, in the gas", "ligands": {"triaz": "1,3-diisopropyltriazenido"}, "about": "Each species is calculated as one uncharged molecule in vacuum, in its lowest form found, whatever its form in a real solid, liquid or vapour. Molecules are chosen to fill series, and some have never been made.", "series": ["Loss of triaz from M(triaz)3 as a radical, in the gas", "Loss of X from FeX3 as a radical, in the gas"], "method": {"program": "The DFT code, in Gaussian basis sets, with all electrons and scalar relativity (X2C).", "structures": "Shapes, conformers and spins were searched with the learned potential OrbMol-v2. The lowest few of each spin were then relaxed in PBE0-D3(BJ), which also gave the harmonic vibrations. That used x2c-TZVPPall on C and H, and the energies' basis on other atoms.", "energies": "Single points on those structures, each with a search for lower electronic states, in x2c-TZVPPall (quadruple zeta from K on) with added diffuse functions, and with no counterpoise correction. Open shells are unrestricted, and so is a singlet where that lowers it. Each species has the spin that is lowest in ωB97M-V, which is the main method. ωB97M(2) is a double hybrid. Its second-order term can fail badly for a partly filled d shell, above all in the first row.", "thermal_terms": "An ideal gas at 1 bar, of rigid rotors with PBE0-D3(BJ)'s unscaled harmonic vibrations. The entropy of modes under about 100 cm⁻¹ is damped by Grimme's formula. Only one conformer counts, so entropies and free energies of floppy molecules are rough. All the methods share these terms, and the spin–orbit shift.", "charges_and_bond_orders": "Intrinsic charges and spin populations come from the DFT code's own form of intrinsic atomic orbitals, and bond orders are Wiberg–Mayer indices in similar orbitals.", "spin_orbit_coupling": "Only degenerate radicals' first-order lowering is counted, from their PBE0 orbitals, or for a free atom from the DFT code's built-in PBE atom."}, "check_against_measurements": "This reaction counts as unchecked, as the check had too few cases like it. On 30 measured transition metals' bond enthalpies (nearly all to F, Cl or methyl, and none of them to Zr or Hf), ωB97M-V is off by a mean of 18 kJ/mol (4.8%), and passes the marks that were set beforehand.", "check_of_the_search": "Of 139 random reactions that were searched again, with 2.5 times the effort and other random starts, 0 of 263 species and 2 of 32 saddles came out over 4 kJ/mol lower. The largest fall in a barrier was 41 kJ/mol (13%). The reaction enthalpies moved by a mean of 0.1 kJ/mol (0.04%). That leaves out 1 whose repeat hadn't ended.", "doubts": ["Some of these results are doubtful; see the notes after them."], "products_less_reactants": {"enthalpy_at_298_K_kJ_per_mol": {"ωB97M-V": 190.2, "PBE0-D3(BJ)": 157.2, "r²SCAN-D4": 229.1, "ωB97M(2)": 272.0}, "agreement": "The 4 values agree on its sign. They span 115 kJ/mol, or 60% of ωB97M-V's.", "its_parts_kJ_per_mol": {"ωB97M-V electronic energy": 205.8, "spin–orbit shift": 0.0, "PBE0-D3(BJ) zero-point energy": -22.4, "heating to 298 K": 6.9}, "PBE0-D3(BJ)_entropy_at_298_K_J_per_mol_K": 303, "ωB97M-V_Gibbs_energy_at_1_bar_kJ_per_mol": {"298 K": 100, "500 K": 39, "700 K": -20}, "D3(BJ)_dispersion's_part_of_PBE0's_value_kJ_per_mol": 69.7}, "the_broken_bond_in_PBE0-D3(BJ)": {"ligand": "triaz", "binds": "by 2 of its 2 possible donor atoms", "distances_Å": {"Fe–N": [1.932, 1.952]}, "sum_of_those_bonds'_orders": 0.95, "ligand's_intrinsic_charge_e": -0.37, "ligand's_Bader_charge_e": -0.49, "electronic_energy_to_part_the_unrelaxed_fragments_kJ_per_mol": 312, "their_relaxation_afterwards_kJ_per_mol": {"the rest": -89, "the ligand": -51}}, "ceilings_on_the_rate": {"method": "A rough ceiling, as no path was searched: the equilibrium constant, times the rate at which the two products would rejoin if every collision of hard spheres 5 Å across did so, and at most kT/h. A barrier to rejoining, a change of spin or the need to line up makes the real rate lower, perhaps by powers of ten. It's the forward rate alone, in the high-pressure limit, so a small molecule at a reactor's pressure can be far slower, and a surface far faster. The rates aren't checked against measurements, and an error of 10 kJ/mol changes one 8-fold at 300 °C. The methods share their entropies, whose error can be tenfold too, and isn't in the spread.", "200 °C": {"log10_of_the_rate_per_s": {"ωB97M-V": 4.4, "PBE0-D3(BJ)": 8.0, "r²SCAN-D4": 0.1, "ωB97M(2)": -4.6}, "spread_across_methods_in_powers_of_ten": 12.7, "in_ωB97M-V": {"set_by": "the products' parting", "ΔH_kJ_per_mol": 190, "log10_of_the_prefactor_of_exp(−ΔH/RT)_per_s": 25.3}}, "300 °C": {"log10_of_the_rate_per_s": {"ωB97M-V": 8.0, "PBE0-D3(BJ)": 11.0, "r²SCAN-D4": 4.4, "ωB97M(2)": 0.5}, "spread_across_methods_in_powers_of_ten": 10.5, "in_ωB97M-V": {"set_by": "the products' parting", "ΔH_kJ_per_mol": 189, "log10_of_the_prefactor_of_exp(−ΔH/RT)_per_s": 25.2}}, "400 °C": {"log10_of_the_rate_per_s": {"ωB97M-V": 10.5, "PBE0-D3(BJ)": 13.1, "r²SCAN-D4": 7.5, "ωB97M(2)": 4.1}, "spread_across_methods_in_powers_of_ten": 8.9, "in_ωB97M-V": {"set_by": "the products' parting", "ΔH_kJ_per_mol": 188, "log10_of_the_prefactor_of_exp(−ΔH/RT)_per_s": 25.1}}}, "species": [{"species": "Fe(triaz)3", "name": "tris(1,3-diisopropyltriazenido)iron", "formula": "C18H42FeN9", "spin": "doublet", "⟨S²⟩_in_ωB97M-V": 0.766, "spins_tried": ["doublet", "quartet", "sextet"], "electronic_energies_of_other_low_spins_over_this_one_kJ_per_mol": {"sextet": {"ωB97M-V": 19.3, "PBE0-D3(BJ)": -1.6, "r²SCAN-D4": 40.8, "ωB97M(2)": 95.2}, "quartet": {"ωB97M-V": 53.6, "PBE0-D3(BJ)": 30.2, "r²SCAN-D4": 48.5, "ωB97M(2)": 96.5}}, "starts_relaxed": {"by the learned potential": 182, "by DFT, until clearly higher": 6}, "in_PBE0-D3(BJ)": {"bonds_to_the_centre": [{"ligand": "triaz", "count": 2, "binds": "by 2 of its 2 possible donor atoms", "distances_Å": {"Fe–N": [1.939, 1.941]}, "sum_of_those_bonds'_orders": 0.95, "ligand's_intrinsic_charge_e": -0.37}, {"ligand": "triaz", "count": 1, "binds": "by 2 of its 2 possible donor atoms", "distances_Å": {"Fe–N": [1.932, 1.952]}, "sum_of_those_bonds'_orders": 0.95, "ligand's_intrinsic_charge_e": -0.37}], "angles_degrees": {"N–Fe–N": [64, 92, 93, 94, 102, 103, 104, 161, 162]}, "centre's_charge_e": {"intrinsic": 1.1, "Bader": 1.47}, "centre's_intrinsic_spin_population": 1.02, "dipole_moment_D": 0.2, "highest_filled_level_eV": -5.7, "orbital_gap_eV": 4.36, "zero_point_energy_kJ_per_mol": 1621.3, "entropy_at_298_K_J_per_mol_K": 860, "strongest_harmonic_infrared_bands_[cm⁻¹,km/mol]": [[1341, 179], [1404, 183], [1414, 282], [1425, 398], [3133, 300]], "atoms_Å": "Fe 0.000 0.000 0.000; C -1.936 3.649 -1.494; C -1.938 2.540 -0.459; C -2.125 3.088 0.949; N -0.758 1.704 -0.528; N 0.222 2.045 -1.283; N 1.096 1.104 -1.160; C 2.258 1.165 -2.017; C 2.105 0.259 -3.231; C 3.502 0.808 -1.222; H -1.109 4.339 -1.327; H -2.872 4.205 -1.425; H -1.840 3.252 -2.505; H -2.785 1.875 -0.668; H -1.360 3.835 1.170; H -2.051 2.294 1.691; H -3.103 3.564 1.043; H 2.329 2.204 -2.360; H 2.017 -0.784 -2.923; H 1.214 0.524 -3.801; H 2.973 0.351 -3.887; H 3.646 1.495 -0.387; H 4.389 0.847 -1.857; H 3.416 -0.205 -0.823; C -2.274 -2.755 1.478; C -2.417 -1.265 1.742; C -3.581 -0.675 0.959; N -1.199 -0.566 1.412; N -0.580 0.057 2.353; N 0.418 0.638 1.786; C 1.336 1.371 2.625; C 1.571 2.763 2.064; C 2.646 0.609 2.773; H -3.214 -3.272 1.685; H -1.496 -3.188 2.106; H -2.007 -2.931 0.434; H -2.583 -1.100 2.813; H -3.396 -0.768 -0.114; H -4.509 -1.201 1.191; H -3.713 0.382 1.193; H 0.857 1.447 3.608; H 1.959 2.700 1.046; H 2.295 3.304 2.676; H 0.645 3.335 2.036; H 2.472 -0.381 3.198; H 3.334 1.149 3.426; H 3.126 0.487 1.800; C -2.098 -2.585 -2.655; C -1.158 -1.390 -2.732; C -1.899 -0.122 -3.099; N -0.463 -1.194 -1.473; N 0.389 -2.103 -1.141; N 0.934 -1.690 -0.055; C 1.966 -2.484 0.579; C 2.583 -3.501 -0.363; C 1.438 -3.138 1.848; H -2.891 -2.401 -1.926; H -1.555 -3.481 -2.356; H -2.562 -2.769 -3.627; H -0.407 -1.592 -3.506; H -2.420 -0.253 -4.048; H -2.642 0.122 -2.336; H -1.220 0.725 -3.188; H 2.741 -1.769 0.875; H 1.849 -4.243 -0.676; H 2.977 -3.022 -1.261; H 3.401 -4.014 0.145; H 0.958 -2.402 2.492; H 0.704 -3.907 1.598; H 2.254 -3.607 2.401"}}, {"species": "Fe(triaz)2", "name": "bis(1,3-diisopropyltriazenido)iron", "formula": "C12H28FeN6", "spin": "quintet", "⟨S²⟩_in_ωB97M-V": 6.015, "spins_tried": ["singlet", "triplet", "quintet"], "electronic_energies_of_other_low_spins_over_this_one_kJ_per_mol": {"triplet": {"ωB97M-V": 27.8, "PBE0-D3(BJ)": 36.8, "r²SCAN-D4": 19.6, "ωB97M(2)": 6.8}}, "starts_relaxed": {"by the learned potential": 126, "by DFT, until clearly higher": 7}, "in_PBE0-D3(BJ)": {"bonds_to_the_centre": [{"ligand": "triaz", "count": 2, "binds": "by 2 of its 2 possible donor atoms", "distances_Å": {"Fe–N": [2.031, 2.033]}, "sum_of_those_bonds'_orders": 0.74, "ligand's_intrinsic_charge_e": -0.56}], "angles_degrees": {"N–Fe–N": [62, 134, 135, 139, 141]}, "centre's_charge_e": {"intrinsic": 1.12, "Bader": 1.3}, "centre's_intrinsic_spin_population": 3.67, "dipole_moment_D": 0.01, "highest_filled_level_eV": -5.83, "orbital_gap_eV": 4.76, "zero_point_energy_kJ_per_mol": 1069.8, "entropy_at_298_K_J_per_mol_K": 724, "strongest_harmonic_infrared_bands_[cm⁻¹,km/mol]": [[355, 229], [1394, 1198], [3044, 214], [3122, 261], [3132, 203]], "atoms_Å": "Fe 0.000 0.000 0.000; C -2.220 -3.033 -1.180; C -0.702 -3.092 -1.109; C -0.232 -3.908 0.085; N -0.162 -1.753 -1.016; N 0.498 -1.327 -2.037; N 0.872 -0.110 -1.831; C 1.665 0.508 -2.871; C 3.068 0.786 -2.351; C 0.983 1.784 -3.337; H -2.621 -2.541 -0.290; H -2.648 -4.036 -1.236; H -2.545 -2.469 -2.055; H -0.314 -3.538 -2.031; H -0.565 -3.442 1.016; H 0.857 -3.971 0.109; H -0.638 -4.921 0.049; H 1.722 -0.201 -3.704; H 3.025 1.450 -1.484; H 3.557 -0.140 -2.046; H 3.680 1.266 -3.117; H -0.009 1.570 -3.737; H 1.570 2.280 -4.113; H 0.868 2.479 -2.501; C 2.678 0.975 2.728; C 1.308 0.406 3.065; C 1.402 -1.049 3.495; N 0.436 0.513 1.916; N -0.559 1.325 2.022; N -1.216 1.348 0.914; C -2.401 2.178 0.881; C -3.640 1.304 0.761; C -2.299 3.158 -0.276; H 3.356 0.891 3.579; H 2.602 2.026 2.447; H 3.118 0.430 1.888; H 0.860 0.997 3.871; H 1.795 -1.661 2.678; H 2.067 -1.161 4.353; H 0.419 -1.438 3.765; H -2.439 2.731 1.826; H -3.592 0.703 -0.151; H -4.546 1.912 0.720; H -3.718 0.624 1.611; H -1.425 3.802 -0.164; H -3.189 3.788 -0.334; H -2.203 2.618 -1.222"}}, {"species": "triaz", "name": "the neutral radical of the 1,3-diisopropyltriazenido ligand", "formula": "C6H14N3", "smiles": "CC(C)[N]N=NC(C)C", "spin": "doublet", "⟨S²⟩_in_ωB97M-V": 0.764}], "notes_on_the_results": {"doubts": ["Without the double hybrid the functionals' values of the reaction energy still span 72 kJ/mol, and no CCSD(T) decides between them.", "The reaction energy by ωB97M(2) lies 43 kJ/mol outside the range of ωB97M-V, PBE0-D3(BJ) and r²SCAN-D4. Either side may be wrong, as where one determinant describes a species badly.", "The methods disagree on the spin of Fe(triaz)3: the sextet is lower in PBE0-D3(BJ). Every value is for the doublet."]}, "run_times": ["search over shapes, conformers and spins, with the learned potential OrbMol-v2, 3 runs (23 to 70 atoms): 96 to 8,544 s each on 4 vCPUs (AMD EPYC, Intel Xeon).", "PBE0-D3(BJ) relaxations and vibrations, in the DFT code (70 atoms): 827 s on one H200.", "single points in four functionals, with PBE0's charges and bond orders, in the DFT code, 3 runs (70 atoms): 90 to 119 s each on one H200.", "PBE0-D3(BJ) relaxations and vibrations, in the DFT code (47 atoms): 6,129 s on 32 vCPUs (AMD EPYC).", "single points in four functionals, with PBE0's charges and bond orders, in the DFT code, 2 runs (47 atoms): 576 to 861 s each on 32 vCPUs (AMD EPYC).", "PBE0-D3(BJ) relaxations and vibrations, in the DFT code (23 atoms): 204 s on 8 vCPUs (AMD EPYC).", "single points in four functionals, with PBE0's charges and bond orders, in the DFT code (23 atoms): 75 s on 8 vCPUs (AMD EPYC).", "PBE0-D3(BJ) single points of the two unrelaxed fragments, in the DFT code (47 atoms): 62 s on 32 vCPUs (AMD EPYC)."]}